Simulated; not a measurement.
{"formula": "Ti2B3", "space_group": "Cmcm", "property": "surface energy and work function", "of": {"face": "(0 0 1)", "termination": "Ti2B3, with Ti2B3 at 1.52 Å beneath it as cut"}, "method": {"name": "r²SCAN on a slab", "program": "dft", "known_error": "In our r²SCAN tests, work functions were 0.2 eV too low on average and up to 0.7 (37 faces of 16 crystals), and five elements' mean surface energies within 21% of measurement; compounds' are untested."}, "notes": ["The surface stress is rough: in our test on one face of a metal, it went from 0.8 to 1.9 N/m with the mesh and the thickness.", "The slab is bare and stoichiometric. A learned potential (PET-OMat) chose its cut and starting positions, from which r²SCAN relaxed it. A reconstruction may have been missed, and no other thickness was tried."], "values": {"surface_energy_J_per_m2": 3.78, "work_function_eV": 4.19, "tensile_surface_stress_averaged_over_directions_N_per_m": 4.3, "outer_atoms_move_out_from_slab_middle_A": {"Ti": 0.05, "B": -0.05}}, "structure": {"cell": {"a": 3.24, "b": 18.99, "c": 3.031}, "sites": [["Ti", "4c", 0, 0.0689, 0.25], ["Ti", "4c", 0, 0.796, 0.25], ["B", "4c", 0, 0.3845, 0.25], ["B", "4c", 0, 0.4769, 0.25], ["B", "4c", 0, 0.6638, 0.25]], "relaxed_in": "r²SCAN", "starting_structure": "a calculated one, made by putting other elements into a structure from the Materials Project or the Crystallography Open Database and relaxing it with the learned potential PET-OMat", "slab": {"atoms": 40, "thickness_A": 12.1, "surface_cell": {"a": 3.24, "b": 9.63, "gamma": 80.3}}}, "ground_state": {"method": "r²SCAN", "program": "dft", "energy_above_hull_meV_per_atom": 1, "magnetic_order": "none"}, "notes_on_the_results": {"notes": ["The cut breaks 39.0 Ti–B (2.35 to 2.39 Å), 29.3 Ti–Ti (2.82 to 3.03 Å) and 9.8 B–B (1.75 to 1.77 Å) bonds per nm², for the two new faces together."]}, "run_times": {"this_property": ["The learned potential PET-OMat, first guess at the structure, which DFT may not use (10 atoms): 7 s on 4 vCPUs (AMD EPYC).", "The learned potential PET-OMat, screening and relaxations of candidate slabs, 3 runs (at most 112 atoms): from 35 s (1 face) to 3.0 min (14 faces) on 16 vCPUs (AMD EPYC), summing to 4.4 min.", "r²SCAN relaxation in a fixed cell, 3 runs (cell with vacuum): from 20 s (20 atoms, 144 k-points, 5 steps) to 28 s (40 atoms, 48 k-points, 6 steps) on 16 vCPUs (AMD EPYC), summing to 75 s.", "r²SCAN single point, 6 runs: from 13 s (10 atoms, 2,244 k-points) to 35 s (40 atoms, 108 k-points, cell with vacuum) on 16 vCPUs (AMD EPYC), summing to 2.2 min.", "Together these used 2.1 vCPU-hours.", "These runs were for 3 cuts of its faces together."]}}